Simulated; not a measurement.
{"formula": "CoTi2S4", "space_group": "C2/m", "property": "phonon-limited electrical resistivity", "method": {"name": "An attempt at harmonic phonons and their coupling to each spin's electrons by linear response in PBEsol, without spin–orbit coupling, and then at the Boltzmann equation with the spins held as they came out, whose result our own script scales to the converged plasma energies", "program": "dft"}, "notes": ["Magnons and disorder of the spins are left out. They add to the resistivity and mix the two spins' currents, the more so the nearer the ordering temperature is, which isn't calculated here.", "These numbers are for spins that are held in order, which can itself make directions differ. If the real crystal orders only below 300 K, or not at all, then at 300 K its current isn't polarised, and any disordered moments may scatter more than the phonons do.", "It's in PBEsol since we don't run r²SCAN's linear response on magnets.", "The remaining notes are on the crystal's structure and ground state.", "Without a U, r²SCAN can turn an insulating sulfide or selenide with moments into a metal, as r²SCAN did GaV₄S₈ in our tests, though most such metals had no gap in HSE06 either.", "r²SCAN can give a metal moments that are too large, or that the real one lacks, and can choose the wrong order."], "caution": "Some of these results are doubtful; see the notes after them.", "structure": {"cell": {"a": 12.762, "b": 3.414, "c": 5.906, "beta": 117.47}, "sites": [["Co", "2a", 0, 0, 0], ["Ti", "4i", 0.254, 0, 0.2432], ["S", "4i", 0.1195, 0, 0.7908], ["S", "4i", 0.375, 0, 0.7107]], "relaxed_in": "r²SCAN", "starting_structure": "a calculated one from the Materials Project"}, "values": {"resistivity_300K_microohm_cm": null}, "ground_state": {"method": "r²SCAN", "program": "dft", "energy_above_hull_meV_per_atom": 0, "magnetic_order": "antiferromagnetic"}, "notes_on_the_results": {"notes": ["No value is given. PBEsol loses or turns 85% of its moments, so the response would be of another state than the ground state's. Either state may be the real one.", "Its moments change by 100% with the smearing and k-points of the linear response, so they are too fragile for it. The run's numbers follow all the same. They may be far off.", "The DFT code relaxed the crystal again in PBEsol, starting from the ground state's magnetic order, where its volume is 9.1% smaller. The moments within its atoms' spheres are 85% below the ground state's. Linear response gave its harmonic phonons and their coupling to each spin's electrons, on a mesh that stands for a supercell 11 Å wide.", "With the spins held as they came out, the Boltzmann equation gives a perfect crystal 63.0 μΩ cm from phonons at 300 K, as the inverse of its mean conductivity. Its principal values are 48.0, 64.4 and 89.2. The mean free path, weighted by the current, is 3.54 nm.", "Carriers, in PBEsol: those of each spin have a plasma energy of 1.96 eV and 0.34 states per eV per atom, with λ = 0.49 and λ_tr = 0.50. λ_tr counts each collision by how much it turns the current.", "The two spins conduct alike along every direction, so the current isn't polarised.", "By Drude's formula, the resistivity is scaled from the plasma energies on the Fermi surface's mesh to the converged ones. On half as many points along each axis of that mesh, it differs by up to 3%. For any spin that carries much of the current, the full mesh's density of states is within 3% of the converged one. The phonons' own mesh wasn't refined. At q = (0.25, 0.25, 0), q = (0.25, 0.25, −0.5), q = (0.75, −0.25, 0) and q = (−0.75, 0.25, 0.5) in the reciprocal axes of the cell that is given, where a distortion would double the magnetic cell, the phonons are merely interpolated, so an instability there could be missed."], "on_the_method": {"known_error": "It leaves out magnons and disorder of the spins, and in our tests it gave 0.24 to 0.79 times the measured resistivities of seven magnets that are ordered at 300 K, and Fe's current a polarisation of 21%, against 77% measured in a film (arXiv:2412.20531). Those runs had passed the checks that this one failed."}}, "run_times": {"this_property": ["PBEsol single point (14 atoms, 48 k-points, spin-polarised): 16 s on 4 vCPUs (Intel Xeon).", "PBEsol single point (14 atoms, 480 k-points, spin-polarised): 25 s on 16 vCPUs (AMD EPYC).", "PBEsol relaxation (14 atoms, 192 k-points, spin-polarised, 8 steps): 26 s on 16 vCPUs (AMD EPYC).", "PBEsol DFPT electron–phonon coupling with its ground state and Boltzmann resistivity (14 atoms, 216 k-points, 8-point q-mesh, 4,096-point fine k- and q-mesh, spin-polarised): 5.4 h on 60 vCPUs (Intel Xeon).", "Together these used 325 vCPU-hours."]}}